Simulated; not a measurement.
{"material": "amorphous SiO₂/largely crystalline HfO₂ with an oxide layer of 50% V and 50% Zr", "family": "dipole layers between amorphous silica and largely crystalline hafnia", "design": {"dopant": "V", "codopant": "Zr", "share": 50}, "added_cations_1e14_per_cm2": {"V": 3.63, "Zr": 3.63}, "method": "Learned potentials made this structure. NEP89 quenched the two films, and PET-MAD relaxed them, and then, with every mass set to 25 u, melted the middle of the stack at 5000 K, held it at 3200 K for 4.5 ps, cooled it to 1400 K in 9 ps and then to 100 K, and relaxed it. r²SCAN at 500 eV (PAW, Γ point, dipole correction) then relaxed it for up to 12 steps, towards 0.12 eV/Å. Atoms tagged 0 stayed where the potentials put them, and those tagged 2 moved as one body. The undoped stacks' and crystalline oxides' values were calculated beforehand in the DFT code, with the same PAW files. A threshold shift is the vacuum step of a blank, which is the same stack with a layer of HfO₂, less this stack's.", "check_against_measurements": "This method missed its check: for six elements, differences between mean shifts were 0.32 V off, where 0.25 was allowed and predicting no change gives 0.44. That supports a large change's direction, and not its size. The other quantities are unchecked. No measured shift was compared for V. No measured shift was compared for Zr.", "limits": "There is no silicon channel, gate metal or fixed charge, and the layer was put at the interface by hand. The potentials have no explicit long-range electrostatics. PET-MAD's energies favour large dipoles more than r²SCAN's do, so it probably exaggerates differences between layers. The slab's free faces can set its gap. The melt's height is fixed by an assumed volume for each oxide, which the added thickness mostly repeats.", "note": "This is one small glass. Its step scatters from glass to glass by 0.6 to 1.2 V, depending on the layer, so only the mean of many is a prediction. A state's shares are as the DFT code divides it among the atoms, and another division would give other shares.", "zero_of_the_shifts": "The blank only adds HfO₂ to HfO₂, which should shift nothing, yet its vacuum step lies 0.26 ± 0.05 V from that of the stack with no layer, for an unknown cause. So the zero of these shifts is unsure by about that much, and those from the blank were mostly more negative than the measured ones. This layer's mean shift is negative from the blank and positive from the stack with no layer, so the calculation doesn't show which way it moves a threshold.", "threshold_shift_of_all_cells_V": {"mean": -0.211, "standard_error": 0.069, "cells": 127, "mean_from_the_stack_with_no_layer": 0.052}, "r2SCAN": {"vacuum_step_hafnia_less_silica_eV": -1.745, "slab_gap_eV": 1.888, "highest_filled_state_shares": {"Si": 0.0, "O": 0.95, "Hf": 0.05, "Zr": 0.0, "V": 0.0}, "lowest_empty_state_shares": {"Si": 0.0, "O": 0.22, "Hf": 0.02, "Zr": 0.01, "V": 0.75}, "threshold_shift_V": -0.277, "largest_force_left_eV_per_angstrom": 0.104, "dopants": {"V": {"effective_coordination_number": 3.61, "oxygen_bond_angstrom": 1.724, "share_of_its_oxygens_on_Si": 0.19, "share_of_its_oxygens_on_Hf": 0.62}, "Zr": {"effective_coordination_number": 5.45, "oxygen_bond_angstrom": 2.073, "share_of_its_oxygens_on_Si": 0.26, "share_of_its_oxygens_on_Hf": 0.61}}, "Si_O_Si_bridges": 42, "oxygens_on_one_Si": 12, "O_O_bonds": 0}, "structure_from_the_learned_potentials": {"cell_angstrom": [10.5, 10.5, 30.0], "elements": "Si O Si O Si O Si Si O O O Si O Si O O O Si O O O O Si O Si O O O O Si O O O O O O Si Si Si Si Si O O O O O Si O O O O O O O O O Si O O O Si Si O O O Si O Si O O Si Si O O Hf Hf O O Hf O Hf O O O O Hf Hf O Hf O Hf O O Hf O O O O O Hf O Hf O O O O Hf O O O O Hf O O Hf O O Hf Hf O O Hf O Hf Hf O Hf O O O Hf O O O Hf O O O O O O Hf Hf O O O Zr O O O O O O O V O V O O O Zr V O V O Zr Zr O O O", "tags": "01010000111111011111110110011001001011101000011110000010000101001101001012122112212112211222111221112121111122121111221112221212122122122212122211111111111111111111111111", "positions_angstrom": [[3.743, 9.258, 7.464], [5.126, 4.485, 10.709], [0.996, 9.025, 6.623], [3.996, 2.29, 11.223], [5.669, 6.847, 7.63], [3.729, 0.395, 7.678], [1.188, 6.043, 6.303], [9.689, 3.949, 6.072], [0.848, 7.004, 14.101], [0.36, 0.113, 12.007], [8.745, 4.051, 16.425], [8.709, 0.784, 9.494], [0.946, 8.448, 10.682], [1.396, 3.964, 10.973], [6.398, 7.084, 9.055], [6.975, 6.549, 14.945], [2.989, 0.277, 12.229], [9.968, 5.011, 16.073], [0.145, 4.463, 10.087], [9.193, 9.805, 10.079], [6.891, 10.152, 18.914], [1.308, 2.405, 11.411], [3.985, 4.706, 6.425], [7.848, 0.693, 13.393], [4.361, 1.164, 12.294], [5.349, 4.508, 5.499], [6.988, 3.467, 7.333], [8.383, 1.488, 10.933], [4.417, 1.704, 13.796], [10.188, 5.199, 8.738], [9.614, 4.097, 7.699], [8.307, 8.942, 14.8], [8.946, 6.193, 9.022], [3.477, 3.138, 6.663], [1.359, 4.917, 12.311], [4.702, 2.614, 8.745], [6.463, 4.381, 11.609], [10.169, 9.3, 11.34], [4.142, 3.382, 10.077], [4.295, 1.884, 7.36], [7.226, 1.386, 12.071], [2.595, 9.152, 6.315], [4.532, 5.652, 7.675], [8.241, 4.316, 5.366], [0.747, 9.041, 8.233], [2.692, 4.111, 9.987], [0.391, 5.588, 13.426], [7.568, 7.401, 11.192], [9.498, 8.511, 12.582], [8.18, 1.117, 6.328], [0.695, 7.567, 5.956], [9.844, 1.242, 8.338], [0.072, 10.287, 6.134], [0.232, 5.026, 5.486], [1.92, 0.239, 9.892], [2.716, 5.594, 5.9], [6.854, 4.629, 6.181], [5.634, 1.477, 6.548], [7.288, 1.22, 8.739], [6.769, 2.936, 12.236], [9.772, 1.103, 6.686], [7.537, 10.424, 14.813], [5.046, 8.304, 7.128], [3.22, 8.6, 8.857], [7.544, 4.912, 10.549], [7.615, 6.412, 9.911], [6.85, 6.189, 6.691], [1.772, 9.166, 9.464], [0.929, 5.877, 7.914], [10.278, 2.436, 5.888], [1.678, 0.822, 11.402], [7.044, 1.832, 7.243], [9.664, 10.09, 19.094], [3.162, 3.083, 22.621], [4.452, 0.996, 15.615], [1.913, 6.575, 24.207], [6.016, 4.83, 24.631], [5.584, 1.613, 17.129], [8.223, 10.083, 20.48], [0.767, 4.826, 24.634], [1.914, 3.077, 24.207], [4.333, 8.393, 20.912], [8.411, 3.077, 22.621], [4.335, 1.296, 20.952], [0.574, 1.172, 17.139], [9.825, 8.325, 23.103], [7.163, 3.078, 24.208], [4.356, 4.862, 20.92], [8.278, 3.076, 20.47], [0.769, 8.326, 24.627], [4.576, 8.329, 23.103], [5.69, 10.079, 22.818], [1.868, 3.063, 18.731], [0.442, 4.91, 19.313], [6.237, 7.957, 17.112], [0.769, 1.328, 24.63], [8.41, 6.581, 22.62], [9.569, 1.324, 20.951], [7.076, 3.04, 18.667], [10.255, 8.291, 15.128], [3.21, 4.831, 24.579], [3.076, 6.606, 20.48], [0.439, 6.574, 22.818], [5.946, 10.258, 15.044], [9.563, 8.304, 20.949], [9.352, 5.806, 12.914], [2.968, 10.099, 20.482], [7.038, 4.805, 20.605], [0.441, 3.078, 22.817], [3.16, 10.077, 22.619], [9.752, 6.567, 19.073], [9.826, 4.826, 23.104], [1.675, 10.061, 18.814], [3.476, 4.778, 17.468], [5.648, 1.314, 19.234], [0.209, 4.576, 14.695], [8.46, 1.331, 24.579], [1.912, 10.076, 24.204], [8.291, 6.537, 20.478], [4.372, 10.135, 18.984], [9.324, 6.548, 16.105], [9.826, 1.328, 23.103], [6.018, 1.328, 24.632], [7.162, 6.578, 24.206], [0.362, 1.281, 19.247], [3.211, 8.328, 24.578], [3.06, 3.085, 20.536], [3.21, 1.33, 24.572], [7.356, 6.212, 18.547], [8.457, 4.829, 24.576], [4.576, 4.829, 23.104], [1.833, 8.38, 20.757], [8.461, 8.328, 24.579], [8.41, 10.079, 22.622], [5.634, 4.824, 19.141], [5.69, 3.078, 22.819], [3.161, 6.578, 22.62], [6.019, 8.331, 24.63], [1.721, 6.607, 18.985], [0.437, 10.077, 22.817], [4.551, 3.088, 19.161], [4.578, 1.328, 23.102], [7.164, 10.078, 24.208], [5.69, 6.58, 22.816], [0.732, 10.039, 15.037], [9.581, 4.839, 20.96], [5.61, 8.505, 19.145], [1.854, 4.776, 20.725], [3.012, 10.302, 16.342], [7.078, 1.406, 20.694], [6.319, 3.332, 15.03], [4.324, 5.132, 14.596], [8.141, 0.917, 15.965], [1.817, 1.375, 20.654], [1.321, 10.245, 16.64], [5.816, 0.567, 11.805], [7.105, 6.577, 16.808], [4.659, 6.627, 19.091], [7.072, 8.208, 20.51], [6.445, 5.385, 12.907], [7.99, 7.163, 13.061], [2.331, 3.728, 17.116], [6.011, 5.21, 16.774], [5.88, 4.986, 14.719], [0.69, 4.75, 17.15], [0.448, 8.308, 19.266], [7.386, 2.614, 16.617], [9.811, 3.09, 19.102], [2.986, 2.576, 16.103], [0.489, 8.614, 17.022]]}, "structure_after_r2SCAN": {"cell_angstrom": [10.5, 10.5, 30.0], "elements": "Si O Si O Si O Si Si O O O Si O Si O O O Si O O O O Si O Si O O O O Si O O O O O O Si Si Si Si Si O O O O O Si O O O O O O O O O Si O O O Si Si O O O Si O Si O O Si Si O O Hf Hf O O Hf O Hf O O O O Hf Hf O Hf O Hf O O Hf O O O O O Hf O Hf O O O O Hf O O O O Hf O O Hf O O Hf Hf O O Hf O Hf Hf O Hf O O O Hf O O O Hf O O O O O O Hf Hf O O O Zr O O O O O O O V O V O O O Zr V O V O Zr Zr O O O", "tags": "01010000111111011111110110011001001011101000011110000010000101001101001012122112212112211222111221112121111122121111221112221212122122122212122211111111111111111111111111", "positions_angstrom": [[3.743, 9.258, 7.464], [5.13, 4.506, 10.816], [0.996, 9.025, 6.623], [4.135, 2.249, 11.193], [5.669, 6.847, 7.63], [3.729, 0.395, 7.678], [1.188, 6.043, 6.303], [9.689, 3.949, 6.072], [1.164, 7.308, 13.837], [0.48, 0.164, 12.039], [9.394, 4.497, 16.452], [8.722, 0.85, 9.492], [0.941, 8.488, 10.682], [1.5, 3.996, 10.923], [6.398, 7.084, 9.055], [7.536, 6.694, 14.906], [3.133, 0.302, 12.234], [10.664, 5.368, 16.071], [0.204, 4.469, 10.079], [9.197, 9.897, 10.142], [7.759, 10.525, 18.905], [1.438, 2.453, 11.441], [3.985, 4.706, 6.425], [8.22, 0.89, 13.318], [4.534, 1.157, 12.29], [5.349, 4.508, 5.499], [6.988, 3.467, 7.333], [8.472, 1.67, 10.867], [4.662, 1.724, 13.772], [10.188, 5.199, 8.738], [9.614, 4.097, 7.699], [9.072, 9.52, 15.073], [8.946, 6.193, 9.022], [3.477, 3.138, 6.663], [1.649, 5.044, 12.176], [4.702, 2.614, 8.745], [6.507, 4.435, 11.665], [10.222, 9.402, 11.348], [4.216, 3.385, 10.089], [4.295, 1.884, 7.36], [7.395, 1.49, 12.073], [2.595, 9.152, 6.315], [4.532, 5.652, 7.675], [8.241, 4.316, 5.366], [0.747, 9.041, 8.233], [2.765, 4.071, 9.906], [0.771, 5.818, 13.297], [7.69, 7.43, 11.143], [9.545, 8.633, 12.604], [8.18, 1.117, 6.328], [0.695, 7.567, 5.956], [9.844, 1.242, 8.338], [0.072, 10.287, 6.134], [0.232, 5.026, 5.486], [1.969, 0.249, 9.91], [2.716, 5.594, 5.9], [6.854, 4.629, 6.181], [5.634, 1.477, 6.548], [7.288, 1.22, 8.739], [6.848, 3.002, 12.284], [9.772, 1.103, 6.686], [8.162, 10.864, 14.868], [5.046, 8.304, 7.128], [3.22, 8.6, 8.857], [7.541, 4.934, 10.547], [7.623, 6.424, 9.894], [6.85, 6.189, 6.691], [1.781, 9.185, 9.461], [0.929, 5.877, 7.914], [10.278, 2.436, 5.888], [1.81, 0.862, 11.426], [7.044, 1.832, 7.243], [10.523, 10.465, 19.043], [4.112, 3.46, 22.586], [5.128, 1.407, 15.639], [2.864, 6.952, 24.172], [6.967, 5.206, 24.596], [6.312, 1.978, 17.204], [9.126, 10.447, 20.447], [1.717, 5.202, 24.599], [2.864, 3.454, 24.172], [5.273, 8.766, 20.874], [9.362, 3.453, 22.587], [5.242, 1.662, 20.929], [1.375, 1.484, 17.081], [10.776, 8.702, 23.068], [8.114, 3.454, 24.173], [5.269, 5.245, 20.905], [9.174, 3.432, 20.448], [1.72, 8.702, 24.593], [5.526, 8.706, 23.068], [6.641, 10.456, 22.783], [2.683, 3.46, 18.693], [1.317, 5.295, 19.301], [7.291, 8.203, 17.097], [1.719, 1.704, 24.595], [9.361, 6.957, 22.586], [10.497, 1.686, 20.914], [7.902, 3.394, 18.702], [10.852, 8.675, 15.065], [4.16, 5.207, 24.544], [3.985, 6.982, 20.441], [1.39, 6.95, 22.783], [6.603, 10.626, 15.207], [10.49, 8.684, 20.919], [9.704, 5.83, 12.834], [3.858, 10.466, 20.449], [7.953, 5.175, 20.626], [1.392, 3.454, 22.782], [4.11, 10.453, 22.585], [10.616, 6.948, 19.034], [10.777, 5.202, 23.069], [2.528, 10.421, 18.812], [4.225, 5.19, 17.479], [6.522, 1.676, 19.244], [0.808, 4.926, 14.666], [9.411, 1.708, 24.544], [2.863, 10.452, 24.17], [9.196, 6.893, 20.466], [5.237, 10.481, 18.944], [9.964, 6.909, 16.115], [10.777, 1.705, 23.069], [6.968, 1.704, 24.598], [8.112, 6.955, 24.171], [1.245, 1.648, 19.194], [4.161, 8.704, 24.543], [3.928, 3.459, 20.513], [4.16, 1.706, 24.538], [8.274, 6.397, 18.487], [9.408, 5.205, 24.541], [5.526, 5.205, 23.069], [2.755, 8.737, 20.731], [9.412, 8.705, 24.544], [9.36, 10.456, 22.587], [6.52, 5.158, 19.164], [6.64, 3.455, 22.784], [4.111, 6.955, 22.586], [6.969, 8.707, 24.595], [2.601, 6.983, 18.963], [1.388, 10.453, 22.783], [5.389, 3.469, 19.148], [5.528, 1.704, 23.067], [8.114, 10.454, 24.174], [6.64, 6.956, 22.781], [1.469, 10.334, 14.931], [10.511, 5.217, 20.934], [6.495, 8.88, 19.094], [2.764, 5.155, 20.691], [3.766, 10.611, 16.313], [7.997, 1.761, 20.692], [6.564, 3.544, 15.052], [4.756, 5.598, 14.886], [8.758, 1.569, 15.801], [2.723, 1.754, 20.599], [2.067, 10.549, 16.528], [6.025, 0.586, 11.848], [8.038, 6.77, 16.793], [5.567, 6.988, 19.05], [7.994, 8.542, 20.416], [6.63, 5.465, 12.948], [8.277, 7.113, 12.958], [3.089, 4.155, 17.088], [6.824, 5.375, 16.82], [6.286, 5.252, 14.832], [1.429, 5.166, 17.103], [1.342, 8.686, 19.235], [7.922, 3.136, 16.6], [10.676, 3.467, 19.072], [3.732, 2.986, 16.097], [1.26, 8.951, 16.952]]}, "run_times": ["melt and quench of 2 cells with the learned potential PET-MAD, 64 runs (170 atoms): 2,926 to 6,431 s each on 4 vCPUs (AMD EPYC, Intel Xeon).", "r²SCAN relaxation, 128 runs (170 atoms): 110 to 1,240 s each on 16 vCPUs (AMD EPYC, Intel Xeon).", "HSE06 single point, 3 runs (170 atoms): 637 to 2,384 s each on 16 vCPUs (AMD EPYC, Intel Xeon)."]}